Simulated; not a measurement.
{"formula": "Pb2YTaO6", "space_group": "C2/m", "property": "effective masses", "method": {"name": "r²SCAN without spin–orbit coupling or phonons, as the bare bands' conductivity masses, averaged over each edge's carriers at 300 K", "program": "The DFT code and BoltzTraP2 26.3.1", "known_error": "Without spin–orbit coupling, masses in compounds of Tl, Pb, Bi, Po or At can be far off, and in our tests on two lead chalcogenides were about four times the measured ones or more."}, "notes": ["A carrier's mass is the harmonic mean over directions.", "The distance to the next band is the least at one k-point, among the states within 0.1 eV of the edge.", "Spin–orbit coupling on its heavy atoms can change the masses markedly.", "Coordinates of k are in the reciprocal axes of the conventional cell.", "The remaining notes are on the crystal's structure and ground state.", "The gap in r²SCAN is typically 20 to 30% too narrow, by our tests.", "With spin–orbit coupling a gap in r²SCAN is usually too narrow, so it needn't be nearer the real one than the gap without."], "values": {"electron_mass_mₑ": 0.36, "electron_masses_by_direction_mₑ": {"normal to the bc plane": 0.24, "along b": 0.41, "along c": 0.55}, "electron_density_of_states_mass_mₑ": 0.37, "effective_density_of_conduction_states_at_300_K_per_cm3": 5.7e+18, "conduction_bottom_at": "zone-boundary point k = (1, 0, 0)", "distance_to_the_next_conduction_band_eV": 1.31, "hole_mass_mₑ": 0.92, "hole_masses_by_direction_mₑ": {"along b": 0.79, "along a": 0.98, "normal to the ab plane": 1.0}, "hole_density_of_states_mass_mₑ": 1.4, "effective_density_of_valence_states_at_300_K_per_cm3": 4.1e+19, "valence_top_at": "zone-boundary point k = (0.5, 0.5, −0.5)", "distance_to_the_next_valence_band_eV": 0.79}, "structure": {"cell": {"a": 10.039, "b": 5.859, "c": 5.966, "beta": 124.94}, "sites": [["Pb", "4i", 0.2457, 0, 0.7209], ["Y", "2a", 0, 0, 0], ["Ta", "2d", 0, 0.5, 0.5], ["O", "4i", 0.2683, 0, 0.1875], ["O", "8j", 0.0516, 0.26, 0.3204]], "relaxed_in": "r²SCAN", "starting_structure": "a calculated one from the Open Quantum Materials Database"}, "ground_state": {"method": "r²SCAN", "program": "dft", "energy_above_hull_meV_per_atom": 54, "magnetic_order": "none"}, "run_times": {"this_property": ["r²SCAN single point with band energies (10 atoms, 4×4×4 k-mesh, bands at 100 k-points): 19 s on 4 vCPUs (Intel Xeon).", "r²SCAN single point with band energies, 4 runs (10 atoms, 4×4×4 k-mesh): from 5 s (bands at 275 k-points) to 10 s (bands at 258 k-points) on 16 vCPUs, summing to 28 s.", "BoltzTraP2, band interpolation and Boltzmann transport (10 atoms, 3 bands, 597 irreducible k-points): 7 s on 4 vCPUs (AMD EPYC).", "Together these used 9.2 vCPU-minutes."]}}